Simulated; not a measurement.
{"formula": "NaInHfCl6", "space_group": "P-31c", "property": "orbital make-up of the electronic states", "method": {"name": "r²SCAN+rVV10, with Löwdin's projections of the states", "program": "our DFT code", "known_error": "In our tests on 61 crystals, our DFT code and VASP agreed within 0.05 eV on a centre and 1 point on a share nine times in ten, but another choice of orbitals often changes a share by 10 to 60% of itself, and typically moves a centre by 0.1 eV, or by 0.3 for an early metal's d and 0.7 for a metal's p."}, "notes": ["Our DFT code projects the states on free atoms' orbitals, made orthogonal by Löwdin's method, and our own script averages over energy, so counts and shares are approximate.", "A shell's centre is the mean energy of the middle 80% of its filled states, over all its element's atoms, and its marks are the means around their 10% and 90% points. Its count includes its share of the bonds, so a formally empty shell has one too.", "Energies are from the valence-band top, and states are counted down to −17 eV. A shell may have gaps between its marks, so its centre is a mean and needn't be a level. Weight in a distant band can pull a mark far out, and the centre too.", "The shares of the highest filled and the lowest empty state are means over any states that are degenerate with them. Those within 0.3 eV can differ, since a flatter band nearby can outweigh that state.", "The rest of the states lies in shells that aren't named, such as most elements' outer s, or in no orbital, as between the atoms. Most metals' empty p shells aren't projected on, so their neighbours' counts and shares take in part of that weight.", "These states are calculated without spin–orbit coupling, which would split Hf 5d and In 5p.", "The remaining notes are on the crystal's structure and ground state.", "The gap of a halide in r²SCAN+rVV10 is typically 25 to 35% too narrow, by our tests."], "structure": {"cell": {"a": 6.907, "c": 12.65}, "sites": [["Na", "2c", "1/3", "2/3", 0.25], ["In", "2b", 0, 0, 0], ["Hf", "2d", "2/3", "1/3", 0.25], ["Cl", "12i", 0.0329, 0.3899, 0.6369]], "relaxed_in": "r²SCAN+rVV10", "starting_structure": "a calculated one from the Alexandria database"}, "values": {"filled_shells": {"In 5s": {"electrons_per_atom": 1.9, "centre_eV": -1.91, "lower_mark_eV": -5.0, "upper_mark_eV": -0.3}, "In 5p": {"electrons_per_atom": 0.7, "centre_eV": null, "lower_mark_eV": null, "upper_mark_eV": -2.4}, "Hf 5d": {"electrons_per_atom": 2.4, "centre_eV": null, "lower_mark_eV": null, "upper_mark_eV": -3.0}, "Cl 3p": {"electrons_per_atom": 5.4, "centre_eV": -3.01, "lower_mark_eV": -4.4, "upper_mark_eV": -2.0}}, "shares_within_0.3_eV_of_the_valence_band_top_percent": {"In 5s": 53, "Cl 3p": 43, "Hf 5d": 2, "the rest": 3}, "shares_within_0.3_eV_of_the_conduction_band_bottom_percent": {"Hf 5d": 70, "In 5p": 12, "Cl 3p": 12, "the rest": 6}, "shares_of_the_highest_filled_state_percent": {"In 5s": 52, "Cl 3p": 47, "the rest": 2}, "shares_of_the_lowest_empty_state_percent": {"Hf 5d": 69, "In 5p": 19, "Cl 3p": 7, "the rest": 6}}, "ground_state": {"method": "r²SCAN+rVV10", "program": "our DFT code", "energy_above_hull_meV_per_atom": 33, "magnetic_order": "none"}, "notes_on_the_results": {"notes": ["Part of In 5p lies far down, among the s bands, which pull its lower mark down to −15.2 eV, and can pull its centre too, which comes out at −5.99 eV, so neither is given as a value.", "Part of Hf 5d lies far down, among the s bands, which pull its lower mark down to −15.2 eV, and can pull its centre too, which comes out at −5.07 eV, so neither is given as a value."]}, "run_times": {"this_property": ["Our DFT code, r²SCAN+rVV10 single point with density of states (18 atoms, 75 k-points, 500-point k-mesh for the density of states): 39 s on 16 vCPUs (Intel Xeon)."]}}